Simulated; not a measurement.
{"series": "Guests making the same hops into vacancies of amorphous ZrB₂, in which only the guest changes", "guest": "P", "host": "amorphous ZrB₂", "what": "One P atom on a site of Zr, hopping into a vacancy of that site's element beside it. A real glass needn't diffuse by vacancies, which can close up, above all when it's warm.", "method": "Plane-wave PAW DFT in our DFT code, in neutral cells at the host's own lattice, with a Gaussian smearing of 0.1 eV and no vibrational terms. r²SCAN relaxed the atoms to about 0.025 eV/Å, and ran climbing-image elastic bands to 0.06, at the one k-point (¼, ¼, ¼) and without the program's default test that a top has only one unstable direction. Its energies are single points with a search for lower electronic states, on a shifted 2×2×2 mesh, with a smooth cutoff centred on 510 eV, and are extrapolated to no smearing. PBEsol and RPBE have the same structures, scaled to the host's volume in that functional, with no relaxation or search of their own, so a very low barrier can come out negative. They start from r²SCAN's state, or for a foreign guest from V to Ni afresh, with a moment on it.", "search": "The learned potential PET-MAD-S 1.6 tried 24 random vacancies, each with up to three of its nearest like atoms. 23 stayed open at both ends of a hop with a barrier, and each took its easiest such hop. r²SCAN ran 12 of them for the host's own atom, and these are among those that it confirmed. So they aren't a fair sample of all its sites, and probably favour that atom over a guest. A guest starts from that atom's band. The potential also relaxed three bowed paths for it, and r²SCAN ran the lowest that went another way, if that was about as low. Other neighbours' hops, and the vacancy's way back round the guest, weren't tried.", "definitions": "The substitution energy is that of exchanging a host atom for the guest, with both elements as reservoirs. It and the binding count from any lower state to which the host relaxed once its atom was put back (host_settled_by_eV). A vacancy's formation energy is against its own element too. The binding is positive where the guest makes the vacancy cheaper to form. The barrier is the path's top over its start. The activation over the host's own atom is the guest's barrier, less that atom's on the same hop and less the binding. An element's reference is its crystal, relaxed in each functional: black P, which swells by over 30% in RPBE; hexagonal close-packed Zr. A rate is (kT/h) exp(−barrier/kT), with that prefactor assumed, for a guest that is already at the start. It ignores the hop back, and so is no rate of diffusion. Neighbours lie within 0.45 Å of the sum of the two covalent radii. Charges and volumes are Bader's, and are null where the program warned of unstable basins at or beside the guest, and for Be, whose charges proved erratic. Moments are Hirshfeld's, and in a host that is otherwise no magnet a small one on the cell alone may be an artefact. atoms_near lists those within 3.6 Å of the guest, by their x, y and z from it in Å. band is at the one k-point, and gives each image's distance of the guest from its start in Å, and its energy in eV. Of the other bands, an unfinished one was usually stopped as too high, so its top is no saddle, and one to no well ends under 0.05 eV below its top. band's_warnings are the program's own codes. estimated_change_at_a_relaxed_volume_eV comes from the pressures and the bulk modulus, and isn't included in any value.", "lab_check": "This sort of host hasn't been checked. In metallic glasses, changes between guests in the main method's mean activation over the host's own atom missed those in measured activation energies of diffusion by 105% of their size.", "known_errors": "Sites differ, and one guest's barriers in one host scatter by a median 60% of their mean. A missed path leaves a barrier too high. Twice as many bowed paths from another seed moved 48 barriers by a mean of 0.000 eV (0.0% of their mean size). Going from the one k-point to the mesh moved 1309 barriers of voids and vacancies by a mean of 0.05 eV (5% of their mean size), and a 3×3×3 mesh then moved 16 voids' barriers by a mean of 0.02 eV (1% of their mean size). VASP's r²SCAN, on the same structures, differed from 23 barriers by a mean of 0.005 eV (0.5% of their mean size). The test of a top's order left 13 voids' barriers unchanged, 12 of them in metallic glasses. Three more, in trial cells of nitrides, gave no comparison, as the repeat found a lower start. No larger cell was tried.", "the_host": {"cells": "3 periodic cells with no surface, chosen from four or five for a low energy and no strong Bragg peak, though so small a cell can be partly ordered or demixed. Learned potentials quenched them from the melt (NEP89, under 1 GPa, at about 9 and 40 K/ps). The learned PET-MAD-S 1.6 annealed each briefly and kept whichever of 600 or more local disturbances, swaps of unlike atoms among them, lowered it, and r²SCAN relaxed it to about zero stress. Such a glass can still settle further, and a deposited film can be more porous, less pure or crystalline.", "atoms_in_a_cell": {"B": 80, "Zr": 40}, "in_r²SCAN_without_spin": {"density_g_cm3": 5.58, "one_cell's_rough_bulk_modulus_GPa": 190, "states_at_the_Fermi_level_per_eV_and_atom": 0.25, "mean_Bader_charges_e": {"B": -0.79, "Zr": 1.57}}}, "over_the_hops": {"on_Zr_sites": {"substitution_energy_eV": {"count": 4, "mean": {"r²SCAN": 3.01, "PBEsol": 2.97, "RPBE": 2.92}, "r²SCAN's_range": [2.34], "r²SCAN's_standard_error": 0.28, "methods'_agreement_beyond_0.05_eV": {"on_each_member's_sign": {"agree": 4, "disagree": 0}, "on_each_pair's_order": {"agree": 5, "disagree": 0, "too_close_to_tell": 1}}}, "binding_to_the_vacancy_eV": {"count": 3, "mean": {"r²SCAN": 0.32, "PBEsol": 0.36, "RPBE": 0.36}, "r²SCAN's_range": [0.21, 0.47], "r²SCAN's_standard_error": 0.08, "methods'_agreement_beyond_0.05_eV": {"on_each_member's_sign": {"agree": 3, "disagree": 0}, "on_each_pair's_order": {"agree": 2, "disagree": 0, "too_close_to_tell": 1}}}, "barrier_eV": {"count": 4, "mean": {"r²SCAN": 0.48, "PBEsol": 0.49, "RPBE": 0.48}, "r²SCAN's_range": [0.28, 0.68], "r²SCAN's_standard_error": 0.08, "methods'_agreement_beyond_0.05_eV": {"on_each_member's_sign": {"agree": 4, "disagree": 0}, "on_each_pair's_order": {"agree": 5, "disagree": 0, "too_close_to_tell": 1}}}, "activation_over_the_host's_own_atom_eV": {"count": 3, "mean": {"r²SCAN": -1.06, "PBEsol": -1.14, "RPBE": -1.13}, "r²SCAN's_range": [-1.73, -0.58], "r²SCAN's_standard_error": 0.34, "methods'_agreement_beyond_0.05_eV": {"on_each_member's_sign": {"agree": 3, "disagree": 0}, "on_each_pair's_order": {"agree": 3, "disagree": 0}}}}}, "hops": [{"hop": 1, "cell": 1, "between_sites_of": "Zr", "barrier_eV": {"r²SCAN": 0.48, "PBEsol": 0.6, "RPBE": 0.52}, "end_over_start_eV": {"r²SCAN": 0.29, "PBEsol": 0.39, "RPBE": 0.3}, "substitution_energy_eV": {"r²SCAN": 2.34, "PBEsol": 2.27, "RPBE": 2.25}, "binding_to_the_vacancy_eV": {"r²SCAN": 0.28, "PBEsol": 0.29, "RPBE": 0.31}, "activation_over_the_host's_own_atom_eV": {"r²SCAN": -0.89, "PBEsol": -0.89, "RPBE": -0.9}, "barrier_of_the_host's_own_atom_eV": {"r²SCAN": 1.09, "PBEsol": 1.2, "RPBE": 1.11}, "vacancy's_formation_energy_with_no_guest_eV": {"r²SCAN": 4.15, "PBEsol": 4.43, "RPBE": 3.87}, "log10_of_the_hop's_rate_per_s": {"100 °C": {"r²SCAN": 6.4, "PBEsol": 4.8, "RPBE": 5.8, "spread": 1.6}, "400 °C": {"r²SCAN": 9.5, "PBEsol": 8.7, "RPBE": 9.2, "spread": 0.8}}, "in_r²SCAN": {"with_no_vacancy": {"distance_from_the_site_Å": 0.8, "neighbours": {"B": {"count": 2, "shortest_Å": 2.05, "mean_Å": 2.08}, "Zr": {"count": 4, "shortest_Å": 2.7, "mean_Å": 2.84}}, "charge_e": -0.72, "volume_Å³": 18.7, "moment_μB": 0.0}, "at_the_start": {"neighbours": {"B": {"count": 3, "shortest_Å": 2.09, "mean_Å": 2.14}, "Zr": {"count": 3, "shortest_Å": 2.64, "mean_Å": 2.75}}, "charge_e": -0.6, "volume_Å³": 18.7, "moment_μB": 0.0, "atoms_near": "B 0.74 0.44 1.90; B 1.49 0.00 -1.55; B -1.81 1.23 -0.16; Zr -0.19 2.50 0.81; B 2.14 -1.54 -0.90; Zr 1.10 -2.07 1.50; Zr 2.72 0.67 0.39; B -1.38 -1.19 -2.23; B -0.66 -2.63 -1.57; B -2.39 1.44 1.50; B 1.04 -2.85 -1.04; B 0.25 -0.64 3.19; B 2.24 1.53 -1.85; B -1.70 2.71 -1.14; B -2.38 -2.10 -1.22; B 1.66 2.87 -0.89; B 1.66 1.95 2.38; B -2.90 1.38 -1.41; Zr -3.55 -0.43 0.17"}, "at_the_top": {"neighbours": {"B": {"count": 2, "shortest_Å": 1.92, "mean_Å": 1.94}, "Zr": {"count": 3, "shortest_Å": 2.65, "mean_Å": 2.9}}, "charge_e": -0.59, "volume_Å³": 19.8, "moment_μB": 0.0, "atoms_near": "B 1.75 -0.07 -0.79; B -1.22 -1.15 -1.04; Zr 0.02 2.12 1.58; B 2.21 -1.64 0.05; B -0.59 -2.78 -0.55; B -2.19 1.69 0.94; Zr 0.91 -1.69 -2.22; B -1.53 2.54 -0.35; B 2.45 1.46 -0.98; Zr 2.77 0.53 1.32; B 1.92 0.63 -2.38; B 0.94 0.29 3.01; B 1.11 -2.98 -0.07; B -2.31 -2.20 -0.13; B -1.36 -0.62 -2.85; B -2.97 1.38 -0.41; B 1.82 2.78 0.00; B 0.12 3.34 -0.45; Zr 1.09 -2.14 2.39"}, "moving_most_across_the_top": "the guest", "at_the_end": {"neighbours": {"B": {"count": 3, "shortest_Å": 1.91, "mean_Å": 2.06}, "Zr": {"count": 3, "shortest_Å": 2.6, "mean_Å": 2.88}}, "charge_e": -0.51, "volume_Å³": 17.3, "moment_μB": 0.0}, "jump_Å": 2.27, "neighbours_left_behind": 4, "other_atoms_that_moved_over_1_Å": [], "band": [[0.0, 0.0], [0.6, 0.19], [0.7, 0.26], [1.0, 0.41], [1.5, 0.12], [2.1, 0.3], [2.3, 0.24]], "band's_warnings": ["neb_end_point"], "moved_with_spin": false, "rise_in_the_cell's_pressure_from_start_to_top_GPa": 0.12, "estimated_change_at_a_relaxed_volume_eV": {"barrier": 0.0}}}, {"hop": 2, "cell": 1, "between_sites_of": "Zr", "no_binding": "The guest's places with and without the vacancy are 1.4 Å apart, so the difference between two sites might count as binding.", "doubts": ["At the start, the guest lies over 1 Å from its place in the hop of the host's own atom.", "Some of these results are doubtful; see the notes after them."], "barrier_eV": {"r²SCAN": 0.68, "PBEsol": 0.67, "RPBE": 0.62}, "end_over_start_eV": {"r²SCAN": 0.68, "PBEsol": 0.65, "RPBE": 0.61}, "substitution_energy_eV": {"PBEsol": 3.74, "RPBE": 3.56}, "barrier_of_the_host's_own_atom_eV": {"r²SCAN": 1.7, "PBEsol": 1.94, "RPBE": 1.72}, "vacancy's_formation_energy_with_no_guest_eV": {"r²SCAN": 3.8, "PBEsol": 4.2, "RPBE": 3.57}, "log10_of_the_hop's_rate_per_s": {"100 °C": {"r²SCAN": 3.7, "PBEsol": 3.8, "RPBE": 4.5, "spread": 0.8}, "400 °C": {"r²SCAN": 8.0, "PBEsol": 8.1, "RPBE": 8.5, "spread": 0.5}}, "in_r²SCAN": {"with_no_vacancy": {"distance_from_the_site_Å": 0.9, "neighbours": {"B": {"count": 2, "shortest_Å": 2.1, "mean_Å": 2.17}, "Zr": {"count": 3, "shortest_Å": 2.55, "mean_Å": 2.65}}, "charge_e": -0.7, "volume_Å³": 19.1, "moment_μB": 0.0}, "at_the_start": {"neighbours": {"B": {"count": 3, "shortest_Å": 2.0, "mean_Å": 2.05}, "Zr": {"count": 4, "shortest_Å": 2.88, "mean_Å": 2.96}}, "charge_e": -0.69, "volume_Å³": 20.1, "moment_μB": 0.0, "atoms_near": "B 1.39 -1.40 -0.33; B -0.49 -1.95 0.41; B -0.36 -0.83 1.87; B 0.97 -1.54 -1.97; Zr -0.22 0.40 -2.85; Zr 0.65 2.72 -0.79; Zr 2.59 0.38 -1.46; B 0.55 2.57 1.54; Zr -2.11 -1.70 -1.39; B 0.27 -2.90 -0.99; B -0.86 0.28 3.01; B -0.72 -2.48 2.03; B -0.09 1.84 2.78; B -2.67 0.75 -1.87; B 3.06 -1.34 0.23; B -1.71 2.29 -2.02; Zr -2.97 -1.34 1.50"}, "at_the_top": {"neighbours": {"B": {"count": 2, "shortest_Å": 1.91, "mean_Å": 1.95}, "Zr": {"count": 2, "shortest_Å": 2.72, "mean_Å": 2.8}}, "charge_e": -0.42, "volume_Å³": 20.2, "moment_μB": 0.0, "atoms_near": "B 0.32 -1.41 -1.26; B -1.52 -0.84 0.97; B 1.94 -1.34 -0.63; Zr 1.40 0.44 -2.29; B -2.04 -1.95 -0.31; B -0.68 2.69 0.71; Zr 0.27 -2.80 0.61; B -1.30 1.86 1.90; B -2.08 0.28 2.14; B 2.46 -1.27 1.16; B -0.25 -1.43 -2.79; B 0.91 3.03 0.34; Zr -0.51 2.84 -1.65; B -0.99 -2.69 -1.68; B 2.01 2.56 -0.86; B 0.43 2.65 2.04; B 1.49 -1.47 2.76; B -2.05 -2.47 1.29"}, "moving_most_across_the_top": "the guest", "at_the_end": {"neighbours": {"B": {"count": 3, "shortest_Å": 1.92, "mean_Å": 2.08}, "Zr": {"count": 2, "shortest_Å": 2.71, "mean_Å": 2.77}}, "charge_e": -0.39, "volume_Å³": 19.8, "moment_μB": 0.0}, "jump_Å": 1.59, "neighbours_left_behind": 4, "other_atoms_that_moved_over_1_Å": [], "band": [[0.0, 0.0], [0.0, 0.01], [0.1, 0.02], [0.1, 0.02], [0.3, 0.07], [0.5, 0.14], [0.8, 0.36], [1.0, 0.59], [1.4, 0.74], [1.4, 0.75], [1.6, 0.75]], "other_bands'_tops_eV": ["0.75 (to no well)"], "moved_with_spin": false, "rise_in_the_cell's_pressure_from_start_to_top_GPa": 0.36, "estimated_change_at_a_relaxed_volume_eV": {"barrier": 0.0}}, "notes_on_the_results": {"doubts": ["The end lies under 0.05 eV below the top, on the band or in the single points, so the guest may fall straight back.", "At the end, the guest lies over 1 Å from its place in the hop of the host's own atom."]}}, {"hop": 3, "cell": 2, "between_sites_of": "Zr", "doubts": ["Some of these results are doubtful; see the notes after them."], "barrier_eV": {"r²SCAN": 0.28, "PBEsol": 0.3, "RPBE": 0.32}, "end_over_start_eV": {"r²SCAN": 0.12, "PBEsol": 0.24, "RPBE": 0.18}, "substitution_energy_eV": {"r²SCAN": 3.0, "PBEsol": 2.94, "RPBE": 2.9}, "binding_to_the_vacancy_eV": {"r²SCAN": 0.47, "PBEsol": 0.49, "RPBE": 0.48}, "activation_over_the_host's_own_atom_eV": {"r²SCAN": -1.73, "PBEsol": -1.9, "RPBE": -1.74}, "barrier_of_the_host's_own_atom_eV": {"r²SCAN": 1.54, "PBEsol": 1.71, "RPBE": 1.58}, "vacancy's_formation_energy_with_no_guest_eV": {"r²SCAN": 5.12, "PBEsol": 5.4, "RPBE": 4.78}, "log10_of_the_hop's_rate_per_s": {"100 °C": {"r²SCAN": 9.1, "PBEsol": 8.9, "RPBE": 8.5, "spread": 0.6}, "400 °C": {"r²SCAN": 11.0, "PBEsol": 10.9, "RPBE": 10.7, "spread": 0.3}}, "in_r²SCAN": {"with_no_vacancy": {"distance_from_the_site_Å": 0.9, "neighbours": {"B": {"count": 2, "shortest_Å": 1.96, "mean_Å": 1.99}, "Zr": {"count": 3, "shortest_Å": 2.59, "mean_Å": 2.69}}, "charge_e": -0.61, "volume_Å³": 16.8, "moment_μB": 0.0}, "at_the_start": {"neighbours": {"B": {"count": 2, "shortest_Å": 1.95, "mean_Å": 1.97}, "Zr": {"count": 3, "shortest_Å": 2.63, "mean_Å": 2.86}}, "charge_e": -0.52, "volume_Å³": 18.1, "moment_μB": 0.0, "atoms_near": "B 1.64 0.09 -1.06; B -0.37 -1.95 0.04; B -1.32 -1.48 1.46; B 0.98 1.69 -1.59; Zr -0.35 -1.10 -2.37; B 0.91 0.78 2.48; B -2.59 -0.39 0.96; Zr -2.47 1.29 -0.80; Zr 2.44 1.67 0.79; B -0.30 2.85 -1.41; B 0.08 2.24 2.28; Zr -1.44 0.44 2.93; B 0.89 -3.20 -0.41; B 3.34 -0.28 -0.51; B -1.08 3.26 0.05; B -1.42 2.71 1.65; B -0.75 -3.30 -1.06"}, "at_the_top": {"neighbours": {"B": {"count": 3, "shortest_Å": 1.87, "mean_Å": 2.03}, "Zr": {"count": 2, "shortest_Å": 3.01, "mean_Å": 3.02}}, "charge_e": -0.4, "volume_Å³": 18.5, "moment_μB": 0.0, "atoms_near": "B -1.51 -1.03 -0.39; B 0.69 0.93 -1.49; B -0.06 1.47 1.83; B -0.05 -2.36 -0.85; B -2.37 -0.60 1.07; B 2.44 0.62 -1.00; Zr -1.29 -0.09 -2.72; Zr 1.56 2.58 0.35; B 1.62 1.15 2.43; B -0.10 2.45 -1.99; B 3.01 -1.00 -0.62; B -1.70 -2.40 -1.46; Zr 1.64 -1.14 -2.73; B -0.91 2.95 1.65; B -2.04 -1.14 2.67; B 0.41 -3.53 0.34"}, "moving_most_across_the_top": "the guest", "at_the_end": {"neighbours": {"B": {"count": 3, "shortest_Å": 1.87, "mean_Å": 1.95}, "Zr": {"count": 3, "shortest_Å": 2.87, "mean_Å": 3.03}}, "charge_e": -0.51, "volume_Å³": 18.7, "moment_μB": 0.0}, "jump_Å": 1.63, "neighbours_left_behind": 1, "other_atoms_that_moved_over_1_Å": [], "band": [[0.0, 0.0], [0.3, 0.09], [0.7, 0.3], [1.1, 0.34], [1.4, 0.38], [1.5, 0.28], [1.6, 0.21]], "moved_with_spin": false, "rise_in_the_cell's_pressure_from_start_to_top_GPa": -0.28, "estimated_change_at_a_relaxed_volume_eV": {"barrier": -0.01}}, "notes_on_the_results": {"doubts": ["At the end, the guest lies over 1 Å from its place in the hop of the host's own atom."]}}, {"hop": 4, "cell": 3, "between_sites_of": "Zr", "doubts": ["Some of these results are doubtful; see the notes after them."], "barrier_eV": {"r²SCAN": 0.48, "PBEsol": 0.41, "RPBE": 0.45}, "end_over_start_eV": {"r²SCAN": -0.42, "PBEsol": -0.21, "RPBE": -0.3}, "substitution_energy_eV": {"r²SCAN": 3.04, "PBEsol": 2.94, "RPBE": 2.97}, "binding_to_the_vacancy_eV": {"r²SCAN": 0.21, "PBEsol": 0.3, "RPBE": 0.28}, "activation_over_the_host's_own_atom_eV": {"r²SCAN": -0.58, "PBEsol": -0.63, "RPBE": -0.75}, "barrier_of_the_host's_own_atom_eV": {"r²SCAN": 0.85, "PBEsol": 0.74, "RPBE": 0.92}, "vacancy's_formation_energy_with_no_guest_eV": {"r²SCAN": 3.72, "PBEsol": 4.1, "RPBE": 3.45}, "log10_of_the_hop's_rate_per_s": {"100 °C": {"r²SCAN": 6.4, "PBEsol": 7.4, "RPBE": 6.8, "spread": 1.0}, "400 °C": {"r²SCAN": 9.5, "PBEsol": 10.1, "RPBE": 9.8, "spread": 0.6}}, "in_r²SCAN": {"with_no_vacancy": {"distance_from_the_site_Å": 0.7, "neighbours": {"B": {"count": 4, "shortest_Å": 1.91, "mean_Å": 2.02}, "Zr": {"count": 5, "shortest_Å": 2.76, "mean_Å": 2.89}}, "charge_e": -0.75, "volume_Å³": 15.8, "moment_μB": 0.0}, "at_the_start": {"neighbours": {"B": {"count": 4, "shortest_Å": 1.95, "mean_Å": 2.09}, "Zr": {"count": 4, "shortest_Å": 2.72, "mean_Å": 2.86}}, "charge_e": -0.49, "volume_Å³": 17.4, "moment_μB": 0.0, "atoms_near": "B -1.20 -0.16 -1.54; B 1.77 0.30 -1.00; B 0.50 -0.74 -1.87; B -1.11 0.47 1.91; B 0.31 -0.25 2.65; Zr 0.18 1.83 -2.01; Zr -0.94 -2.57 -0.90; Zr -2.24 1.81 0.04; B -2.56 -0.43 1.32; Zr 2.07 -2.06 -0.36; B 0.27 -2.76 1.25; B 3.08 0.31 0.12; B 1.12 -1.83 2.32; B -2.14 1.06 -2.47; B -1.38 2.20 2.33"}, "at_the_top": {"neighbours": {"B": {"count": 4, "shortest_Å": 2.06, "mean_Å": 2.19}, "Zr": {"count": 2, "shortest_Å": 2.61, "mean_Å": 2.62}}, "charge_e": -0.43, "volume_Å³": 18.8, "moment_μB": 0.0, "atoms_near": "B -1.29 -0.06 1.60; B -1.13 -0.70 -1.64; B 0.35 -0.83 2.05; B 1.88 -0.36 -1.38; B 0.53 -1.31 -1.98; Zr -2.29 1.24 -0.25; Zr 0.20 1.34 -2.26; B -2.64 -1.02 1.03; B -1.47 1.66 2.07; B 3.08 -0.32 -0.24; B 1.10 -2.45 1.90; B -1.03 3.15 -0.92; B -1.12 3.10 1.02; B -2.12 0.49 -2.73; Zr 2.11 -2.73 -0.67; B 0.26 -3.41 0.84; Zr -0.94 -3.24 -1.24"}, "moving_most_across_the_top": "the guest", "at_the_end": {"neighbours": {"B": {"count": 2, "shortest_Å": 2.02, "mean_Å": 2.03}, "Zr": {"count": 3, "shortest_Å": 2.6, "mean_Å": 2.72}}, "charge_e": -0.71, "volume_Å³": 20.5, "moment_μB": 0.0}, "jump_Å": 4.07, "neighbours_left_behind": 8, "other_atoms_that_moved_over_1_Å": [], "band": [[0.0, 0.0], [0.7, 0.48], [1.8, -0.53], [2.0, -0.48], [1.7, -0.18], [2.2, 0.38], [3.3, 0.12], [4.1, -0.51]], "band's_warnings": ["neb_end_point"], "other_bands'_tops_eV": ["0.48"], "moved_with_spin": false, "rise_in_the_cell's_pressure_from_start_to_top_GPa": -0.08, "estimated_change_at_a_relaxed_volume_eV": {"barrier": 0.0}}, "notes_on_the_results": {"doubts": ["At the end, the guest lies over 1 Å from its place in the hop of the host's own atom."]}}], "run_times": ["r²SCAN relaxations and elastic bands in our DFT code, for a hop into a vacancy, 4 runs (119 atoms): 21 to 36 s each on one H200.", "searches for lower electronic states, and single points in r²SCAN, PBEsol and RPBE, in our DFT code, 5 runs (119 to 120 atoms): 20 to 60 s each on one H200.", "a search for paths on the learned potential PET-MAD-S 1.6, 4 runs (119 atoms): 111 to 954 s each on 4 vCPUs (AMD EPYC).", "r²SCAN relaxations and elastic bands in our DFT code, for a hop into a vacancy, 4 runs (119 atoms): 29 to 72 s each on one H100.", "searches for lower electronic states, and single points in r²SCAN, PBEsol and RPBE, in our DFT code, 10 runs (119 to 120 atoms): 22 to 61 s each on one H100.", "r²SCAN relaxations in our DFT code, of a guest on the host's site, 4 runs (120 atoms): 93 to 123 s each on 8 vCPUs (AMD EPYC 9755).", "r²SCAN relaxation of an element's crystal in our DFT code, 2 runs (2 to 4 atoms): 12 to 27 s each on 8 vCPUs (AMD EPYC).", "PBEsol relaxation of an element's crystal in our DFT code, 2 runs (2 to 4 atoms): 8 to 21 s each on 8 vCPUs (AMD EPYC).", "RPBE relaxation of an element's crystal in our DFT code, 2 runs (2 to 4 atoms): 9 to 36 s each on 8 vCPUs (AMD EPYC)."]}